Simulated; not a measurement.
{"formula": "AgZrF5", "space_group": "Immm", "property": "dielectric response", "method": {"name": "r²SCAN perturbation theory, at 0 K", "program": "dft", "known_error": "In our tests against measurements, in r²SCAN, electronic permittivities under 5, in transition metals' compounds, were typically 10% off (4 crystals), and static ones under 20 were 4% off (85, mostly measured at room temperature)."}, "notes": ["The indices and the reflectance, at normal incidence, hold well below the gap and above the vibrations, and the polarisability is by Clausius and Mossotti's relation. A single permittivity is a mean over directions, and the single index and the reflectance follow from the mean electronic permittivity. The principal indices are listed lowest first, and the birefringence is their spread.", "Tensors have x along a and y in the plane of a and b, and a Born tensor is that of the atom at its site's listed position, with a row for each direction of the field. An element's sites are numbered in the structure's order.", "The listed frequencies are harmonic, at Γ and transverse, with each degenerate set given once, and a negative one is imaginary. Stability away from Γ wasn't calculated.", "The remaining notes are on the crystal's structure and ground state.", "r²SCAN puts Cu's and Ag's filled d levels too high, so such a compound's gap is typically 1 to 2 eV too narrow, and can close."], "caution": "Some of these results are doubtful; see the notes after them.", "values": {"static_permittivity": 10.0, "electronic_permittivity": 2.28, "ionic_permittivity": 7.73, "refractive_index": 1.51, "principal_refractive_indices": [1.481, 1.525, 1.527], "birefringence": 0.046, "reflectance_below_the_gap": 0.041, "electronic_polarisability_Å3_per_formula_unit": 8.93, "static_permittivity_tensor": [[15.5, 0, 0], [0, 9.21, 0], [0, 0, 5.29]], "electronic_permittivity_tensor": [[2.19, 0, 0], [0, 2.33, 0], [0, 0, 2.33]], "born_charges_e": [{"site": "Ag", "mean": 1.38, "tensor": [[1.42, 0, 0], [0, 1.16, 0], [0, 0, 1.58]]}, {"site": "Zr", "mean": 4.82, "tensor": [[4.65, 0, 0], [0, 4.99, 0], [0, 0, 4.83]]}, {"site": "F1", "mean": -1.34, "tensor": [[-2.81, 0, 0], [0, -0.67, 0], [0, 0, -0.53]]}, {"site": "F2", "mean": -1.24, "tensor": [[-1.0, 0, 0], [0, -2.13, 0], [0, 0, -0.58]]}, {"site": "F3", "mean": -1.2, "tensor": [[-0.63, 0, 0], [0, -0.6, 0], [0, 0, -2.36]]}], "infrared_active_frequencies_cm-1": [37, 65, 85, 114, 126, 141, 142, 200, 222, 468, 492, 533], "permittivity_that_each_adds": [1.02, 1.74, 1.71, 0.04, 0.5, 1.42, 0.05, 0.12, 0.05, 0.3, 0.4, 0.38], "other_optical_frequencies_cm-1": [-18, 128, 151, 226, 480, 601], "highest_polar_longitudinal_frequency_cm-1": 655}, "structure": {"cell": {"a": 4.164, "b": 6.968, "c": 8.608}, "sites": [["Ag", "2a", 0, 0, 0], ["Zr", "2c", 0.5, 0.5, 0], ["F", "2d", 0.5, 0, 0.5], ["F", "4h", 0, 0.2859, 0.5], ["F", "4i", 0, 0, 0.2701]], "relaxed_in": "r²SCAN", "starting_structure": "a calculated one from the Alexandria database"}, "ground_state": {"method": "r²SCAN", "program": "dft", "energy_above_hull_meV_per_atom": 90, "magnetic_order": "none"}, "notes_on_the_results": {"notes": ["Of the 7.73 that the ions add to the mean permittivity, 1.74 comes from the vibration at 65 cm⁻¹ (kinetic energy 59% Ag and 34% F), 1.71 from that at 85 cm⁻¹ (46% Zr, 44% F and 10% Ag) and 1.42 from that at 141 cm⁻¹ (82% F and 14% Ag).", "The lowest optical vibration's kinetic energy is 100% F, and the highest one's 100% F.", "The lowest frequency is too near zero to tell whether the crystal would distort, since for such a vibration a real one under 29 cm⁻¹ can't be told from an imaginary one.", "By site, the lowest vibration's kinetic energy is 51% F3 and 49% F2.", "The structure's symmetry forbids piezoelectricity.", "The remaining notes are on the crystal's structure and ground state.", "The crystal's relaxation began in space group C2/c with 14 atoms in the primitive cell, and ended within 0.03 Å of the higher symmetry of space group Immm."]}, "run_times": {"this_property": ["r²SCAN DFPT Γ-point phonons, permittivity and Born charges with their ground state (7 atoms, 80 k-points, further k-points of its own for the field's response): 19 s on 16 vCPUs (AMD EPYC)."]}}